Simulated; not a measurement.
{"formula": "Rb3K2TlF6", "space_group": "C2/m", "property": "effective masses", "method": {"name": "r²SCAN without spin–orbit coupling or phonons, as the bare bands' conductivity masses, averaged over each edge's carriers at 300 K", "program": "The DFT code and BoltzTraP2 26.3.1"}, "notes": ["A carrier's mass is the harmonic mean over directions.", "The distance to the next band is the least at one k-point, among the states within 0.1 eV of the edge.", "Spin–orbit coupling on its heavy atoms can change the masses markedly.", "Values are capped at 50 mₑ. A heavier mass is only rough, and the interpolation's noise can make it far too light.", "Coordinates of k are in the reciprocal axes of the conventional cell.", "The remaining notes are on the crystal's structure and ground state.", "Without spin–orbit coupling, the gap in r²SCAN of a halide of Tl or Pb is typically about 10% too narrow.", "With spin–orbit coupling a gap in r²SCAN is usually too narrow, so it needn't be nearer the real one than the gap without."], "caution": "Some of these results are doubtful; see the notes after them.", "values": {"electron_mass_mₑ": 1.0, "electron_masses_by_direction_mₑ": {"along b": 0.41, "along c": 2.3, "normal to the bc plane": 24}, "electron_density_of_states_mass_mₑ": 3.6, "effective_density_of_conduction_states_at_300_K_per_cm3": 1.7e+20, "conduction_bottom_at": "zone-boundary point k = (1, 0, −0.5)", "distance_to_the_next_conduction_band_eV": 0.46, "hole_mass_mₑ": 4.4, "hole_masses_by_direction_mₑ": {"along b": 1.7, "along c": 12, "normal to the bc plane": "over 50"}, "hole_density_of_states_mass_mₑ": 6.4, "effective_density_of_valence_states_at_300_K_per_cm3": 4e+20, "valence_top_at": "zone-boundary point k = (0.5, 0.5, −0.5)", "distance_to_the_next_valence_band_eV": 1.48}, "structure": {"cell": {"a": 17.004, "b": 3.9, "c": 7.824, "beta": 103.3}, "sites": [["Rb", "2a", 0, 0, 0], ["Rb", "4i", 0.3344, 0, 0.6675], ["K", "4i", 0.3323, 0, 0.1647], ["Tl", "2c", 0, 0, 0.5], ["F", "4i", 0.1672, 0, 0.5942], ["F", "4i", 0.17, 0, 0.0758], ["F", "4i", 0.4953, 0, 0.2473]], "relaxed_in": "r²SCAN", "starting_structure": "a calculated one from the Alexandria database"}, "ground_state": {"method": "r²SCAN", "program": "dft", "energy_above_hull_meV_per_atom": 13, "magnetic_order": "none"}, "notes_on_the_results": {"notes": ["The conduction band comes within 0.02 eV of its bottom at the zone-boundary point k = (0.5, 0.5, −0.5) too.", "Holes, whose edge lies at the zone-boundary point k = (0.5, 0.5, −0.5): 1.68 mₑ along b, 12.3 along c and 130 normal to the bc plane, with a harmonic mean of 4.38. Their density-of-states mass, with all bands and valleys, is 6.35 mₑ. At the edge's own wavevector, the next band lies 1.59 eV lower. Among the states within 0.1 eV of the edge, that vertical distance falls to about 1.48 eV."], "on_the_method": {"known_error": "We have no test on bands as narrow as its holes', whose masses depend strongly on the functional, and whose real carriers often hop as small polarons."}}, "run_times": {"this_property": ["r²SCAN single point with band energies, 5 runs (12 atoms, 36 k-points): from 5 s (bands at 69 k-points) to 15 s (bands at 267 k-points) on 16 vCPUs (Intel Xeon), summing to 57 s.", "r²SCAN single point with band energies (12 atoms, 36 k-points, bands at 1 k-point): 11 s on 4 vCPUs (Intel Xeon).", "BoltzTraP2, band interpolation and Boltzmann transport (12 atoms, 2 bands, 581 irreducible k-points): 4 s on 4 vCPUs (AMD EPYC).", "Together these used 16 vCPU-minutes."]}}